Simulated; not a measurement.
{"material": "amorphous Nb₂Ti₂O₉ on GaN", "family": "amorphous insulators on GaN and silicon carbide", "design": {"channel": "GaN", "host": "Ti", "guest": "Nb", "share": 0.5, "nitrogen": 0}, "what": "one periodic stack of amorphous Nb₂Ti₂O₉ and GaN(0001), with two interfaces", "formula": "Ga120Nb16Ti16H18N120O81", "method": "Quenched from the melt with the learned potential PET-MAD, and partly relaxed in r²SCAN with the channel's inner planes held. The barriers use this stack's line-up, HSE06 edges for the channel, and dielectric-dependent PBE0 edges for the vibrating glass. The channel is two mirrored halves, whose backs are capped with hydrogen and face each other across a gap.", "check_against_measurements": {"summary": "Barriers for holes were compared with 18 photoemission values from three groups, mostly of simple oxides on GaN. A change of insulator within one group's values was 0.63 eV off, against 1.03 eV for predicting no change, but among the metal oxides alone it was hardly better than predicting no change. Barriers for electrons failed the same check (1.6 eV off, no better than no change), and oxynitrides, the interface's own dipole and the other properties are unchecked.", "properties": {"barrier for holes": {"bar": "missed, with an error in a change of 0.63 eV, where 0.5 was allowed and predicting no change gives 1.03", "least_change_taken_as_resolved": "0.65 eV"}}, "failed": {"barrier for electrons": "an error in a change of 1.63 eV, against a bar of 0.50 and 1.60 for predicting no change"}}, "known_limit": "Against 12 measured cases on GaN and SiC, ten of this method's conduction edges were within about 0.8 eV, as often high as low. MgO's was about 3 eV too low, and that of an oxide of Al and Ti 1.5 eV too high. So a change in the barrier for electrons between insulators was no better than predicting none.", "caveats": ["By our own rule, a cell is partly crystallised if its cations' strongest Bragg peak is over half a perfect crystal's. Glassy ones have 0.15 to 0.4 of it, and some lie between.", "The hybrid's gaps of these glasses can miss those of real films by about 2 eV either way. Silica's is 9.9 eV against a measured 8.9 (Afanas'ev and Stesmans, 2000), and MgO's barriers on GaN are 2.3 eV for holes and 0.1 for electrons, against a measured 1.2 and 2.8 (Supardan and colleagues, 2019)."], "against_photoemission": "This very pair wasn't compared. In the check's TiO₂ on GaN, the insulator's conduction edge over the channel's valence edge is 0.53 eV above one group's measured value, and the barrier for holes is 0.34 eV above one group's measured value. This design may miss by another amount.", "quench_ps": 13.8, "partly_crystallised": false, "strongest_bragg_peak_of_the_cations": 0.302, "barriers_ev": {"electrons": 0.601, "holes": 1.405}, "r2scan_gap_at_one_k_point_ev": 2.33, "largest_force_left_ev_angstrom": 0.212, "structure_from_learned_potential": {"lattice_angstrom": [[9.567, 5.524, 0.0], [-9.567, 5.524, 0.0], [0.0, 0.0, 47.088]], "sites_fractional": [["Ga", 0.9996, 0.5028, 0.5951], ["Ga", 0.1703, 0.8388, 0.5983], ["Ga", 0.9996, 0.0021, 0.5957], ["Ga", 0.1639, 0.333, 0.5968], ["Ga", 0.3355, 0.6726, 0.5964], ["Ga", 0.3329, 0.169, 0.5944], ["Ga", 0.4976, 0.5002, 0.5952], ["Ga", 0.6677, 0.8356, 0.5933], ["Ga", 0.5012, 0.0022, 0.5945], ["Ga", 0.6659, 0.3341, 0.5926], ["Ga", 0.8304, 0.6657, 0.5966], ["Ga", 0.83, 0.1681, 0.5963], ["N", 0.1674, 0.6711, 0.5833], ["N", 0.3341, 0.0013, 0.5819], ["N", 0.166, 0.1684, 0.5817], ["N", 0.3298, 0.5016, 0.5833], ["N", 0.5009, 0.8357, 0.5809], ["N", 0.4994, 0.3356, 0.5814], ["N", 0.6668, 0.6673, 0.5817], ["N", 0.8333, 0.0035, 0.5817], ["N", 0.6668, 0.1676, 0.581], ["N", 0.8332, 0.5036, 0.5812], ["N", 0.9995, 0.8329, 0.584], ["N", 0.9975, 0.3351, 0.5825], ["Ga", 0.1671, 0.6679, 0.5414], ["Ga", 0.3331, 0.9996, 0.5407], ["Ga", 0.1664, 0.1671, 0.5407], ["Ga", 0.3324, 0.5002, 0.5413], ["Ga", 0.4999, 0.8335, 0.5402], ["Ga", 0.4996, 0.3336, 0.5402], ["Ga", 0.6671, 0.6664, 0.5405], ["Ga", 0.8336, 0.001, 0.5405], ["Ga", 0.6671, 0.1662, 0.5401], ["Ga", 0.8338, 0.5012, 0.5403], ["Ga", 0.0002, 0.8331, 0.5416], ["Ga", 0.9996, 0.3333, 0.5411], ["N", 0.0, 0.5, 0.5271], ["N", 0.1667, 0.8333, 0.5271], ["N", 0.0, 0.0, 0.5271], ["N", 0.1667, 0.3333, 0.5271], ["N", 0.3333, 0.6667, 0.5271], ["N", 0.3333, 0.1667, 0.5271], ["N", 0.5, 0.5, 0.5271], ["N", 0.6667, 0.8333, 0.5271], ["N", 0.5, 0.0, 0.5271], ["N", 0.6667, 0.3333, 0.5271], ["N", 0.8333, 0.6667, 0.5271], ["N", 0.8333, 0.1667, 0.5271], ["Ga", 0.0, 0.5, 0.4855], ["Ga", 0.1667, 0.8333, 0.4855], ["Ga", 0.0, 0.0, 0.4855], ["Ga", 0.1667, 0.3333, 0.4855], ["Ga", 0.3333, 0.6667, 0.4855], ["Ga", 0.3333, 0.1667, 0.4855], ["Ga", 0.5, 0.5, 0.4855], ["Ga", 0.6667, 0.8333, 0.4855], ["Ga", 0.5, 0.0, 0.4855], ["Ga", 0.6667, 0.3333, 0.4855], ["Ga", 0.8333, 0.6667, 0.4855], ["Ga", 0.8333, 0.1667, 0.4855], ["N", 0.1667, 0.6667, 0.472], ["N", 0.3333, 1.0, 0.472], ["N", 0.1667, 0.1667, 0.472], ["N", 0.3333, 0.5, 0.472], ["N", 0.5, 0.8333, 0.472], ["N", 0.5, 0.3333, 0.472], ["N", 0.6667, 0.6667, 0.472], ["N", 0.8333, 1.0, 0.472], ["N", 0.6667, 0.1667, 0.472], ["N", 0.8333, 0.5, 0.472], ["N", 0.0, 0.8333, 0.472], ["N", 1.0, 0.3333, 0.472], ["Ga", 0.1667, 0.6667, 0.4304], ["Ga", 0.3333, 1.0, 0.4304], ["Ga", 0.1667, 0.1667, 0.4304], ["Ga", 0.3333, 0.5, 0.4304], ["Ga", 0.5, 0.8333, 0.4304], ["Ga", 0.5, 0.3333, 0.4304], ["Ga", 0.6667, 0.6667, 0.4304], ["Ga", 0.8333, 1.0, 0.4304], ["Ga", 0.6667, 0.1667, 0.4304], ["Ga", 0.8333, 0.5, 0.4304], ["Ga", 0.0, 0.8333, 0.4304], ["Ga", 1.0, 0.3333, 0.4304], ["N", 0.0, 0.5, 0.4168], ["N", 0.1667, 0.8333, 0.4168], ["N", 0.0, 0.0, 0.4168], ["N", 0.1667, 0.3333, 0.4168], ["N", 0.3333, 0.6667, 0.4168], ["N", 0.3333, 0.1667, 0.4168], ["N", 0.5, 0.5, 0.4168], ["N", 0.6667, 0.8333, 0.4168], ["N", 0.5, 0.0, 0.4168], ["N", 0.6667, 0.3333, 0.4168], ["N", 0.8333, 0.6667, 0.4168], ["N", 0.8333, 0.1667, 0.4168], ["Ga", 0.0, 0.5, 0.3752], ["Ga", 0.1667, 0.8333, 0.3752], ["Ga", 0.0, 0.0, 0.3752], ["Ga", 0.1667, 0.3333, 0.3752], ["Ga", 0.3333, 0.6667, 0.3752], ["Ga", 0.3333, 0.1667, 0.3752], ["Ga", 0.5, 0.5, 0.3752], ["Ga", 0.6667, 0.8333, 0.3752], ["Ga", 0.5, 0.0, 0.3752], ["Ga", 0.6667, 0.3333, 0.3752], ["Ga", 0.8333, 0.6667, 0.3752], ["Ga", 0.8333, 0.1667, 0.3752], ["N", 0.1667, 0.6667, 0.3616], ["N", 0.3333, 1.0, 0.3616], ["N", 0.1667, 0.1667, 0.3616], ["N", 0.3333, 0.5, 0.3616], ["N", 0.5, 0.8333, 0.3616], ["N", 0.5, 0.3333, 0.3616], ["N", 0.6667, 0.6667, 0.3616], ["N", 0.8333, 1.0, 0.3616], ["N", 0.6667, 0.1667, 0.3616], ["N", 0.8333, 0.5, 0.3616], ["N", 0.0, 0.8333, 0.3616], ["N", 1.0, 0.3333, 0.3616], ["H", 0.3333, 1.0, 0.34], ["H", 0.1667, 0.1667, 0.34], ["H", 0.3333, 0.5, 0.34], ["H", 0.5, 0.8333, 0.34], ["H", 0.6667, 0.6667, 0.34], ["H", 0.6667, 0.1667, 0.34], ["H", 0.8333, 0.5, 0.34], ["H", 0.0, 0.8333, 0.34], ["H", 1.0, 0.3333, 0.34], ["Ga", 0.0004, 0.5016, 0.997], ["Ga", 0.1639, 0.836, 0.9988], ["Ga", 0.9951, 0.9981, 0.0007], ["Ga", 0.1641, 0.3338, 0.0022], ["Ga", 0.3294, 0.6661, 0.9996], ["Ga", 0.3287, 0.1666, 0.0029], ["Ga", 0.4996, 0.4992, 0.9999], ["Ga", 0.6656, 0.8405, 0.9978], ["Ga", 0.4946, 0.0021, 0.9979], ["Ga", 0.6671, 0.3331, 0.0014], ["Ga", 0.8385, 0.6666, 0.0009], ["Ga", 0.8322, 0.1672, 0.0001], ["N", 0.1628, 0.6687, 0.0123], ["N", 0.3304, 0.9992, 0.0138], ["N", 0.1604, 0.1648, 0.0147], ["N", 0.3343, 0.5024, 0.0139], ["N", 0.4958, 0.835, 0.012], ["N", 0.4998, 0.3332, 0.0142], ["N", 0.668, 0.6706, 0.011], ["N", 0.831, 0.0012, 0.0138], ["N", 0.662, 0.1621, 0.0134], ["N", 0.835, 0.4994, 0.0141], ["N", 0.0012, 0.8362, 0.0147], ["N", 0.9977, 0.3353, 0.0135], ["Ga", 0.1653, 0.6667, 0.0542], ["Ga", 0.3331, 0.9989, 0.0551], ["Ga", 0.1652, 0.1659, 0.0558], ["Ga", 0.3338, 0.5008, 0.0552], ["Ga", 0.4995, 0.8339, 0.0541], ["Ga", 0.5006, 0.3337, 0.0555], ["Ga", 0.6672, 0.6679, 0.0541], ["Ga", 0.833, 0.0002, 0.055], ["Ga", 0.6656, 0.1652, 0.0548], ["Ga", 0.8346, 0.5001, 0.0551], ["Ga", 0.0011, 0.8341, 0.0554], ["Ga", 0.9991, 0.334, 0.0549], ["N", 0.0, 0.5, 0.0687], ["N", 0.1667, 0.8333, 0.0687], ["N", 0.0, 0.0, 0.0687], ["N", 0.1667, 0.3333, 0.0687], ["N", 0.3333, 0.6667, 0.0687], ["N", 0.3333, 0.1667, 0.0687], ["N", 0.5, 0.5, 0.0687], ["N", 0.6667, 0.8333, 0.0687], ["N", 0.5, 0.0, 0.0687], ["N", 0.6667, 0.3333, 0.0687], ["N", 0.8333, 0.6667, 0.0687], ["N", 0.8333, 0.1667, 0.0687], ["Ga", 0.0, 0.5, 0.1103], ["Ga", 0.1667, 0.8333, 0.1103], ["Ga", 0.0, 0.0, 0.1103], ["Ga", 0.1667, 0.3333, 0.1103], ["Ga", 0.3333, 0.6667, 0.1103], ["Ga", 0.3333, 0.1667, 0.1103], ["Ga", 0.5, 0.5, 0.1103], ["Ga", 0.6667, 0.8333, 0.1103], ["Ga", 0.5, 0.0, 0.1103], ["Ga", 0.6667, 0.3333, 0.1103], ["Ga", 0.8333, 0.6667, 0.1103], ["Ga", 0.8333, 0.1667, 0.1103], ["N", 0.1667, 0.6667, 0.1239], ["N", 0.3333, 1.0, 0.1239], ["N", 0.1667, 0.1667, 0.1239], ["N", 0.3333, 0.5, 0.1239], ["N", 0.5, 0.8333, 0.1239], ["N", 0.5, 0.3333, 0.1239], ["N", 0.6667, 0.6667, 0.1239], ["N", 0.8333, 1.0, 0.1239], ["N", 0.6667, 0.1667, 0.1239], ["N", 0.8333, 0.5, 0.1239], ["N", 0.0, 0.8333, 0.1239], ["N", 1.0, 0.3333, 0.1239], ["Ga", 0.1667, 0.6667, 0.1655], ["Ga", 0.3333, 1.0, 0.1655], ["Ga", 0.1667, 0.1667, 0.1655], ["Ga", 0.3333, 0.5, 0.1655], ["Ga", 0.5, 0.8333, 0.1655], ["Ga", 0.5, 0.3333, 0.1655], ["Ga", 0.6667, 0.6667, 0.1655], ["Ga", 0.8333, 1.0, 0.1655], ["Ga", 0.6667, 0.1667, 0.1655], ["Ga", 0.8333, 0.5, 0.1655], ["Ga", 0.0, 0.8333, 0.1655], ["Ga", 1.0, 0.3333, 0.1655], ["N", 0.0, 0.5, 0.1791], ["N", 0.1667, 0.8333, 0.1791], ["N", 0.0, 0.0, 0.1791], ["N", 0.1667, 0.3333, 0.1791], ["N", 0.3333, 0.6667, 0.1791], ["N", 0.3333, 0.1667, 0.1791], ["N", 0.5, 0.5, 0.1791], ["N", 0.6667, 0.8333, 0.1791], ["N", 0.5, 0.0, 0.1791], ["N", 0.6667, 0.3333, 0.1791], ["N", 0.8333, 0.6667, 0.1791], ["N", 0.8333, 0.1667, 0.1791], ["Ga", 0.0, 0.5, 0.2206], ["Ga", 0.1667, 0.8333, 0.2206], ["Ga", 0.0, 0.0, 0.2206], ["Ga", 0.1667, 0.3333, 0.2206], ["Ga", 0.3333, 0.6667, 0.2206], ["Ga", 0.3333, 0.1667, 0.2206], ["Ga", 0.5, 0.5, 0.2206], ["Ga", 0.6667, 0.8333, 0.2206], ["Ga", 0.5, 0.0, 0.2206], ["Ga", 0.6667, 0.3333, 0.2206], ["Ga", 0.8333, 0.6667, 0.2206], ["Ga", 0.8333, 0.1667, 0.2206], ["N", 0.1667, 0.6667, 0.2342], ["N", 0.3333, 1.0, 0.2342], ["N", 0.1667, 0.1667, 0.2342], ["N", 0.3333, 0.5, 0.2342], ["N", 0.5, 0.8333, 0.2342], ["N", 0.5, 0.3333, 0.2342], ["N", 0.6667, 0.6667, 0.2342], ["N", 0.8333, 1.0, 0.2342], ["N", 0.6667, 0.1667, 0.2342], ["N", 0.8333, 0.5, 0.2342], ["N", 0.0, 0.8333, 0.2342], ["N", 1.0, 0.3333, 0.2342], ["H", 0.3333, 1.0, 0.2559], ["H", 0.1667, 0.1667, 0.2559], ["H", 0.3333, 0.5, 0.2559], ["H", 0.5, 0.8333, 0.2559], ["H", 0.6667, 0.6667, 0.2559], ["H", 0.6667, 0.1667, 0.2559], ["H", 0.8333, 0.5, 0.2559], ["H", 0.0, 0.8333, 0.2559], ["H", 1.0, 0.3333, 0.2559], ["O", 0.3682, 0.7279, 0.6339], ["O", 0.6284, 0.7561, 0.7848], ["O", 0.5035, 0.5052, 0.634], ["O", 0.0346, 0.7221, 0.898], ["O", 0.423, 0.7891, 0.8469], ["O", 0.8212, 0.4705, 0.916], ["Ti", 0.8309, 0.3423, 0.9411], ["O", 0.7966, 0.3477, 0.6792], ["O", 0.9794, 0.5187, 0.6339], ["O", 0.8712, 0.0462, 0.9088], ["O", 0.3029, 0.1627, 0.9639], ["O", 0.9837, 0.8983, 0.8633], ["Ti", 0.3348, 0.8609, 0.82], ["O", 0.1085, 0.95, 0.736], ["O", 0.5169, 0.3112, 0.8286], ["Nb", 0.4096, 0.3278, 0.7539], ["Ti", 0.4958, 0.9325, 0.7214], ["O", 0.0351, 0.3906, 0.9082], ["Nb", 0.2061, 0.5555, 0.929], ["Nb", 0.8011, 0.8476, 0.7672], ["O", 0.7284, 0.3935, 0.8659], ["O", 0.7213, 0.7923, 0.7297], ["O", 0.1502, 0.2254, 0.9116], ["Ti", 0.4237, 0.8647, 0.8837], ["O", 0.79, 0.0225, 0.7893], ["Nb", 0.6547, 0.0612, 0.7854], ["O", 0.1273, 0.3074, 0.6348], ["O", 0.4615, 0.0259, 0.9582], ["Ti", 0.6316, 0.6404, 0.6547], ["O", 0.6451, 0.5802, 0.6889], ["O", 0.3018, 0.6536, 0.961], ["O", 0.5954, 0.3934, 0.7673], ["O", 0.7268, 0.1894, 0.9152], ["Ti", 0.2607, 0.2245, 0.8807], ["O", 0.1987, 0.8808, 0.6368], ["Nb", 0.7221, 0.0253, 0.931], ["O", 0.179, 0.3284, 0.9634], ["O", 0.2101, 0.716, 0.8003], ["Ti", 0.542, 0.7524, 0.8209], ["O", 0.8281, 0.6879, 0.763], ["O", 0.7006, 0.8365, 0.8411], ["O", 0.5312, 0.0124, 0.6336], ["Ti", 0.9866, 0.1588, 0.6514], ["O", 0.4584, 0.5017, 0.7368], ["Nb", 0.3237, 0.0353, 0.9367], ["O", 0.8245, 0.1626, 0.6368], ["Ti", 0.5621, 0.6588, 0.7147], ["O", 0.5066, 0.1763, 0.6722], ["O", 0.7046, 0.3392, 0.9636], ["O", 0.3283, 0.9515, 0.8999], ["Nb", 0.8364, 0.5915, 0.8891], ["O", 0.9057, 0.518, 0.796], ["O", 0.4775, 0.4569, 0.9615], ["O", 0.9833, 0.0153, 0.6339], ["Ti", 0.3488, 0.1704, 0.8199], ["O", 0.4734, 0.7677, 0.7249], ["O", 0.7954, 0.6308, 0.6367], ["Nb", 0.9949, 0.2254, 0.8893], ["O", 0.7095, 0.5923, 0.816], ["O", 0.5648, 0.9021, 0.9059], ["Ti", 0.5502, 0.4828, 0.8453], ["O", 0.6951, 0.2068, 0.8124], ["O", 0.9921, 0.134, 0.6897], ["O", 0.9096, 0.6792, 0.9647], ["O", 0.4043, 0.386, 0.8699], ["O", 0.957, 0.9525, 0.9621], ["Nb", 0.6626, 0.1717, 0.6632], ["Nb", 0.973, 0.8269, 0.9391], ["O", 0.0599, 0.4842, 0.8425], ["O", 0.1287, 0.9757, 0.914], ["O", 0.5258, 0.7096, 0.677], ["O", 0.3618, 0.9251, 0.7461], ["O", 0.3334, 0.1666, 0.633], ["O", 0.3733, 0.2172, 0.9148], ["O", 0.8204, 0.7265, 0.9144], ["Nb", 0.0708, 0.0947, 0.7221], ["O", 0.314, 0.2528, 0.7889], ["Nb", 0.0447, 0.6114, 0.825], ["O", 0.0143, 0.4798, 0.9575], ["Nb", 0.3039, 0.0353, 0.6605], ["O", 0.6154, 0.0031, 0.6841], ["O", 0.9132, 0.8659, 0.8041], ["Ti", 0.8264, 0.4808, 0.6514], ["O", 0.8301, 0.1754, 0.9606], ["O", 0.2009, 0.0613, 0.6883], ["O", 0.366, 0.0309, 0.8057], ["O", 0.207, 0.2587, 0.7358], ["Nb", 0.6932, 0.2196, 0.8536], ["Nb", 0.8407, 0.7836, 0.8384], ["O", 0.6929, 0.3309, 0.6313], ["O", 0.4659, 0.5689, 0.8273], ["Ti", 0.1382, 0.8908, 0.8792], ["Ti", 0.5222, 0.8412, 0.6526], ["O", 0.3251, 0.4888, 0.9193], ["O", 0.1126, 0.2341, 0.8607], ["O", 0.5308, 0.0568, 0.8625], ["O", 0.351, 0.9344, 0.6932], ["O", 0.4025, 0.1859, 0.7318], ["O", 0.1978, 0.8165, 0.8484], ["O", 0.6374, 0.0688, 0.7462], ["O", 0.9207, 0.6507, 0.8483], ["O", 0.6903, 0.6157, 0.8687], ["Ti", 0.2818, 0.9965, 0.7245], ["Ti", 0.7556, 0.5337, 0.7843], ["O", 0.8433, 0.1968, 0.8626], ["O", 0.2555, 0.092, 0.8554], ["O", 0.2757, 0.6939, 0.9021], ["O", 0.505, 0.8911, 0.7994], ["O", 0.1742, 0.8757, 0.9584], ["Nb", 0.3206, 0.335, 0.941], ["O", 0.9246, 0.027, 0.7474], ["O", 0.6669, 0.8917, 0.9603], ["O", 0.6565, 0.8195, 0.6329]]}, "structure_after_r2scan": {"lattice_angstrom": [[9.567, 5.524, 0.0], [-9.567, 5.524, 0.0], [0.0, 0.0, 47.088]], "sites_fractional": [["Ga", 0.999, 0.4994, 0.5957], ["Ga", 0.1707, 0.8348, 0.5982], ["Ga", 0.0004, 0.9989, 0.5958], ["Ga", 0.1641, 0.3297, 0.597], ["Ga", 0.3356, 0.6684, 0.5966], ["Ga", 0.3336, 0.1649, 0.5953], ["Ga", 0.4972, 0.4966, 0.5948], ["Ga", 0.6684, 0.8319, 0.5934], ["Ga", 0.5017, 0.9982, 0.5952], ["Ga", 0.666, 0.3301, 0.5934], ["Ga", 0.8306, 0.6617, 0.5965], ["Ga", 0.8313, 0.1646, 0.5968], ["N", 0.1673, 0.667, 0.5836], ["N", 0.335, 0.9981, 0.5821], ["N", 0.1676, 0.1656, 0.5821], ["N", 0.3296, 0.4982, 0.5831], ["N", 0.5013, 0.8325, 0.5813], ["N", 0.4996, 0.3314, 0.5818], ["N", 0.6669, 0.6637, 0.5816], ["N", 0.8342, 0.0006, 0.5819], ["N", 0.6674, 0.1639, 0.5816], ["N", 0.8329, 0.4991, 0.5815], ["N", 0.0001, 0.8297, 0.5841], ["N", 0.9977, 0.3321, 0.5829], ["Ga", 0.167, 0.6672, 0.5415], ["Ga", 0.3334, 0.9995, 0.5409], ["Ga", 0.1668, 0.1669, 0.5409], ["Ga", 0.3322, 0.4997, 0.5412], ["Ga", 0.4999, 0.8333, 0.5404], ["Ga", 0.4996, 0.3329, 0.5404], ["Ga", 0.6672, 0.6662, 0.5404], ["Ga", 0.8337, 0.0008, 0.5407], ["Ga", 0.667, 0.1657, 0.5404], ["Ga", 0.8337, 0.5005, 0.5404], ["Ga", 0.0003, 0.8327, 0.5416], ["Ga", 0.9996, 0.3331, 0.5412], ["N", 0.0, 0.5, 0.5271], ["N", 0.1667, 0.8333, 0.5271], ["N", 0.0, 0.0, 0.5271], ["N", 0.1667, 0.3333, 0.5271], ["N", 0.3333, 0.6667, 0.5271], ["N", 0.3333, 0.1667, 0.5271], ["N", 0.5, 0.5, 0.5271], ["N", 0.6667, 0.8333, 0.5271], ["N", 0.5, 0.0, 0.5271], ["N", 0.6667, 0.3333, 0.5271], ["N", 0.8333, 0.6667, 0.5271], ["N", 0.8333, 0.1667, 0.5271], ["Ga", 0.0, 0.5, 0.4855], ["Ga", 0.1667, 0.8333, 0.4855], ["Ga", 0.0, 0.0, 0.4855], ["Ga", 0.1667, 0.3333, 0.4855], ["Ga", 0.3333, 0.6667, 0.4855], ["Ga", 0.3333, 0.1667, 0.4855], ["Ga", 0.5, 0.5, 0.4855], ["Ga", 0.6667, 0.8333, 0.4855], ["Ga", 0.5, 0.0, 0.4855], ["Ga", 0.6667, 0.3333, 0.4855], ["Ga", 0.8333, 0.6667, 0.4855], ["Ga", 0.8333, 0.1667, 0.4855], ["N", 0.1667, 0.6667, 0.472], ["N", 0.3333, 1.0, 0.472], ["N", 0.1667, 0.1667, 0.472], ["N", 0.3333, 0.5, 0.472], ["N", 0.5, 0.8333, 0.472], ["N", 0.5, 0.3333, 0.472], ["N", 0.6667, 0.6667, 0.472], ["N", 0.8333, 1.0, 0.472], ["N", 0.6667, 0.1667, 0.472], ["N", 0.8333, 0.5, 0.472], ["N", 0.0, 0.8333, 0.472], ["N", 1.0, 0.3333, 0.472], ["Ga", 0.1667, 0.6667, 0.4304], ["Ga", 0.3333, 1.0, 0.4304], ["Ga", 0.1667, 0.1667, 0.4304], ["Ga", 0.3333, 0.5, 0.4304], ["Ga", 0.5, 0.8333, 0.4304], ["Ga", 0.5, 0.3333, 0.4304], ["Ga", 0.6667, 0.6667, 0.4304], ["Ga", 0.8333, 1.0, 0.4304], ["Ga", 0.6667, 0.1667, 0.4304], ["Ga", 0.8333, 0.5, 0.4304], ["Ga", 0.0, 0.8333, 0.4304], ["Ga", 1.0, 0.3333, 0.4304], ["N", 0.0, 0.5, 0.4168], ["N", 0.1667, 0.8333, 0.4168], ["N", 0.0, 0.0, 0.4168], ["N", 0.1667, 0.3333, 0.4168], ["N", 0.3333, 0.6667, 0.4168], ["N", 0.3333, 0.1667, 0.4168], ["N", 0.5, 0.5, 0.4168], ["N", 0.6667, 0.8333, 0.4168], ["N", 0.5, 0.0, 0.4168], ["N", 0.6667, 0.3333, 0.4168], ["N", 0.8333, 0.6667, 0.4168], ["N", 0.8333, 0.1667, 0.4168], ["Ga", 0.0, 0.5, 0.3752], ["Ga", 0.1667, 0.8333, 0.3752], ["Ga", 0.0, 0.0, 0.3752], ["Ga", 0.1667, 0.3333, 0.3752], ["Ga", 0.3333, 0.6667, 0.3752], ["Ga", 0.3333, 0.1667, 0.3752], ["Ga", 0.5, 0.5, 0.3752], ["Ga", 0.6667, 0.8333, 0.3752], ["Ga", 0.5, 0.0, 0.3752], ["Ga", 0.6667, 0.3333, 0.3752], ["Ga", 0.8333, 0.6667, 0.3752], ["Ga", 0.8333, 0.1667, 0.3752], ["N", 0.1667, 0.6667, 0.3616], ["N", 0.3333, 1.0, 0.3616], ["N", 0.1667, 0.1667, 0.3616], ["N", 0.3333, 0.5, 0.3616], ["N", 0.5, 0.8333, 0.3616], ["N", 0.5, 0.3333, 0.3616], ["N", 0.6667, 0.6667, 0.3616], ["N", 0.8333, 1.0, 0.3616], ["N", 0.6667, 0.1667, 0.3616], ["N", 0.8333, 0.5, 0.3616], ["N", 0.0, 0.8333, 0.3616], ["N", 1.0, 0.3333, 0.3616], ["H", 0.3333, 1.0, 0.34], ["H", 0.1667, 0.1667, 0.34], ["H", 0.3333, 0.5, 0.34], ["H", 0.5, 0.8333, 0.34], ["H", 0.6667, 0.6667, 0.34], ["H", 0.6667, 0.1667, 0.34], ["H", 0.8333, 0.5, 0.34], ["H", 0.0, 0.8333, 0.34], ["H", 1.0, 0.3333, 0.34], ["Ga", 0.0023, 0.5027, 0.9976], ["Ga", 0.1667, 0.8379, 0.999], ["Ga", 0.9978, 0.9996, 0.0003], ["Ga", 0.1667, 0.3361, 0.0009], ["Ga", 0.3318, 0.6674, 0.0005], ["Ga", 0.3304, 0.168, 0.0029], ["Ga", 0.5013, 0.4998, 0.9999], ["Ga", 0.668, 0.8422, 0.9976], ["Ga", 0.4977, 0.0042, 0.9989], ["Ga", 0.67, 0.3344, 0.0019], ["Ga", 0.8413, 0.6688, 0.001], ["Ga", 0.8353, 0.1681, 0.9999], ["N", 0.165, 0.6704, 0.0127], ["N", 0.3324, 0.0012, 0.0141], ["N", 0.1622, 0.1675, 0.0143], ["N", 0.3363, 0.5028, 0.014], ["N", 0.4988, 0.8366, 0.0123], ["N", 0.502, 0.3339, 0.0142], ["N", 0.67, 0.6718, 0.0109], ["N", 0.8337, 0.002, 0.0137], ["N", 0.6661, 0.1639, 0.0137], ["N", 0.8375, 0.5016, 0.0144], ["N", 0.0039, 0.8384, 0.0147], ["N", 0.0006, 0.3364, 0.0135], ["Ga", 0.1654, 0.6669, 0.0544], ["Ga", 0.3331, 0.9992, 0.0553], ["Ga", 0.165, 0.1664, 0.0555], ["Ga", 0.3337, 0.5003, 0.0552], ["Ga", 0.5001, 0.8342, 0.0543], ["Ga", 0.5007, 0.3337, 0.0555], ["Ga", 0.6674, 0.668, 0.054], ["Ga", 0.8334, 0.0004, 0.0549], ["Ga", 0.6664, 0.1655, 0.055], ["Ga", 0.8349, 0.5004, 0.0553], ["Ga", 0.0013, 0.8345, 0.0554], ["Ga", 0.9998, 0.334, 0.0548], ["N", 0.0, 0.5, 0.0687], ["N", 0.1667, 0.8333, 0.0687], ["N", 0.0, 0.0, 0.0687], ["N", 0.1667, 0.3333, 0.0687], ["N", 0.3333, 0.6667, 0.0687], ["N", 0.3333, 0.1667, 0.0687], ["N", 0.5, 0.5, 0.0687], ["N", 0.6667, 0.8333, 0.0687], ["N", 0.5, 0.0, 0.0687], ["N", 0.6667, 0.3333, 0.0687], ["N", 0.8333, 0.6667, 0.0687], ["N", 0.8333, 0.1667, 0.0687], ["Ga", 0.0, 0.5, 0.1103], ["Ga", 0.1667, 0.8333, 0.1103], ["Ga", 0.0, 0.0, 0.1103], ["Ga", 0.1667, 0.3333, 0.1103], ["Ga", 0.3333, 0.6667, 0.1103], ["Ga", 0.3333, 0.1667, 0.1103], ["Ga", 0.5, 0.5, 0.1103], ["Ga", 0.6667, 0.8333, 0.1103], ["Ga", 0.5, 0.0, 0.1103], ["Ga", 0.6667, 0.3333, 0.1103], ["Ga", 0.8333, 0.6667, 0.1103], ["Ga", 0.8333, 0.1667, 0.1103], ["N", 0.1667, 0.6667, 0.1239], ["N", 0.3333, 1.0, 0.1239], ["N", 0.1667, 0.1667, 0.1239], ["N", 0.3333, 0.5, 0.1239], ["N", 0.5, 0.8333, 0.1239], ["N", 0.5, 0.3333, 0.1239], ["N", 0.6667, 0.6667, 0.1239], ["N", 0.8333, 1.0, 0.1239], ["N", 0.6667, 0.1667, 0.1239], ["N", 0.8333, 0.5, 0.1239], ["N", 0.0, 0.8333, 0.1239], ["N", 1.0, 0.3333, 0.1239], ["Ga", 0.1667, 0.6667, 0.1655], ["Ga", 0.3333, 1.0, 0.1655], ["Ga", 0.1667, 0.1667, 0.1655], ["Ga", 0.3333, 0.5, 0.1655], ["Ga", 0.5, 0.8333, 0.1655], ["Ga", 0.5, 0.3333, 0.1655], ["Ga", 0.6667, 0.6667, 0.1655], ["Ga", 0.8333, 1.0, 0.1655], ["Ga", 0.6667, 0.1667, 0.1655], ["Ga", 0.8333, 0.5, 0.1655], ["Ga", 0.0, 0.8333, 0.1655], ["Ga", 1.0, 0.3333, 0.1655], ["N", 0.0, 0.5, 0.1791], ["N", 0.1667, 0.8333, 0.1791], ["N", 0.0, 0.0, 0.1791], ["N", 0.1667, 0.3333, 0.1791], ["N", 0.3333, 0.6667, 0.1791], ["N", 0.3333, 0.1667, 0.1791], ["N", 0.5, 0.5, 0.1791], ["N", 0.6667, 0.8333, 0.1791], ["N", 0.5, 0.0, 0.1791], ["N", 0.6667, 0.3333, 0.1791], ["N", 0.8333, 0.6667, 0.1791], ["N", 0.8333, 0.1667, 0.1791], ["Ga", 0.0, 0.5, 0.2206], ["Ga", 0.1667, 0.8333, 0.2206], ["Ga", 0.0, 0.0, 0.2206], ["Ga", 0.1667, 0.3333, 0.2206], ["Ga", 0.3333, 0.6667, 0.2206], ["Ga", 0.3333, 0.1667, 0.2206], ["Ga", 0.5, 0.5, 0.2206], ["Ga", 0.6667, 0.8333, 0.2206], ["Ga", 0.5, 0.0, 0.2206], ["Ga", 0.6667, 0.3333, 0.2206], ["Ga", 0.8333, 0.6667, 0.2206], ["Ga", 0.8333, 0.1667, 0.2206], ["N", 0.1667, 0.6667, 0.2342], ["N", 0.3333, 1.0, 0.2342], ["N", 0.1667, 0.1667, 0.2342], ["N", 0.3333, 0.5, 0.2342], ["N", 0.5, 0.8333, 0.2342], ["N", 0.5, 0.3333, 0.2342], ["N", 0.6667, 0.6667, 0.2342], ["N", 0.8333, 1.0, 0.2342], ["N", 0.6667, 0.1667, 0.2342], ["N", 0.8333, 0.5, 0.2342], ["N", 0.0, 0.8333, 0.2342], ["N", 1.0, 0.3333, 0.2342], ["H", 0.3333, 1.0, 0.2559], ["H", 0.1667, 0.1667, 0.2559], ["H", 0.3333, 0.5, 0.2559], ["H", 0.5, 0.8333, 0.2559], ["H", 0.6667, 0.6667, 0.2559], ["H", 0.6667, 0.1667, 0.2559], ["H", 0.8333, 0.5, 0.2559], ["H", 0.0, 0.8333, 0.2559], ["H", 1.0, 0.3333, 0.2559], ["O", 0.3694, 0.7114, 0.6346], ["O", 0.6444, 0.726, 0.7857], ["O", 0.4979, 0.4949, 0.6335], ["O", 0.0452, 0.722, 0.903], ["O", 0.4418, 0.7654, 0.8494], ["O", 0.8225, 0.4599, 0.9153], ["Ti", 0.8345, 0.3357, 0.9419], ["O", 0.7942, 0.3334, 0.6798], ["O", 0.9719, 0.5072, 0.6346], ["O", 0.8832, 0.0637, 0.9063], ["O", 0.3008, 0.1627, 0.9641], ["O", 0.9903, 0.8653, 0.8631], ["Ti", 0.3456, 0.83, 0.8233], ["O", 0.1088, 0.9153, 0.735], ["O", 0.5275, 0.2658, 0.8284], ["Nb", 0.4176, 0.2959, 0.7546], ["Ti", 0.496, 0.8984, 0.7213], ["O", 0.0352, 0.3836, 0.91], ["Nb", 0.2079, 0.5414, 0.9315], ["Nb", 0.8131, 0.8127, 0.7669], ["O", 0.7027, 0.3785, 0.8654], ["O", 0.7245, 0.7411, 0.7307], ["O", 0.1613, 0.2351, 0.9096], ["Ti", 0.4187, 0.8399, 0.885], ["O", 0.7997, 0.9892, 0.788], ["Nb", 0.6619, 0.025, 0.7847], ["O", 0.1282, 0.3011, 0.6351], ["O", 0.4674, 0.0324, 0.9601], ["Ti", 0.6313, 0.6267, 0.6536], ["O", 0.6461, 0.5542, 0.6865], ["O", 0.3056, 0.6499, 0.9621], ["O", 0.6025, 0.3667, 0.769], ["O", 0.7102, 0.1757, 0.9184], ["Ti", 0.257, 0.2091, 0.8802], ["O", 0.2005, 0.8655, 0.6369], ["Nb", 0.7286, 0.0239, 0.9298], ["O", 0.1858, 0.3421, 0.9619], ["O", 0.2131, 0.6722, 0.8074], ["Ti", 0.5565, 0.725, 0.8223], ["O", 0.8477, 0.6522, 0.7645], ["O", 0.7217, 0.8202, 0.8405], ["O", 0.5262, 0.9993, 0.6347], ["Ti", 0.9897, 0.1516, 0.6518], ["O", 0.4618, 0.464, 0.7352], ["Nb", 0.3332, 0.0387, 0.9374], ["O", 0.8245, 0.1528, 0.6372], ["Ti", 0.5638, 0.6252, 0.7141], ["O", 0.5076, 0.1591, 0.6744], ["O", 0.7137, 0.3411, 0.9645], ["O", 0.3421, 0.9467, 0.9028], ["Nb", 0.8501, 0.5939, 0.891], ["O", 0.9114, 0.4669, 0.801], ["O", 0.4796, 0.454, 0.9618], ["O", 0.986, 0.0083, 0.6343], ["Ti", 0.3497, 0.1363, 0.8206], ["O", 0.4814, 0.7367, 0.7264], ["O", 0.794, 0.622, 0.6361], ["Nb", 0.998, 0.2358, 0.885], ["O", 0.7344, 0.5609, 0.8171], ["O", 0.569, 0.8929, 0.9061], ["Ti", 0.5764, 0.4473, 0.8475], ["O", 0.6979, 0.1738, 0.8099], ["O", 0.005, 0.1259, 0.6898], ["O", 0.9158, 0.6824, 0.9652], ["O", 0.4131, 0.3591, 0.8677], ["O", 0.9685, 0.9562, 0.9614], ["Nb", 0.6639, 0.1574, 0.664], ["Nb", 0.9836, 0.8276, 0.9391], ["O", 0.0648, 0.44, 0.851], ["O", 0.1407, 0.981, 0.9131], ["O", 0.5344, 0.6976, 0.6774], ["O", 0.358, 0.8826, 0.746], ["O", 0.3372, 0.1509, 0.6339], ["O", 0.3815, 0.2162, 0.9153], ["O", 0.8269, 0.7258, 0.9151], ["Nb", 0.0764, 0.0668, 0.7207], ["O", 0.3251, 0.2277, 0.7903], ["Nb", 0.0464, 0.5589, 0.8296], ["O", 0.016, 0.4776, 0.9585], ["Nb", 0.3103, 0.0176, 0.6607], ["O", 0.6197, 0.9869, 0.6842], ["O", 0.9305, 0.8385, 0.803], ["Ti", 0.8196, 0.469, 0.6524], ["O", 0.8406, 0.1752, 0.9605], ["O", 0.2058, 0.0395, 0.689], ["O", 0.3527, 0.9883, 0.8073], ["O", 0.2108, 0.2205, 0.7378], ["Nb", 0.6728, 0.2044, 0.8498], ["Nb", 0.852, 0.7578, 0.8372], ["O", 0.6871, 0.3201, 0.6324], ["O", 0.4987, 0.5481, 0.8289], ["Ti", 0.1561, 0.8844, 0.881], ["Ti", 0.5231, 0.8262, 0.6531], ["O", 0.3382, 0.4914, 0.919], ["O", 0.1111, 0.2128, 0.8589], ["O", 0.5267, 0.0379, 0.8604], ["O", 0.3536, 0.9073, 0.6931], ["O", 0.4109, 0.15, 0.7342], ["O", 0.2348, 0.8072, 0.8555], ["O", 0.6371, 0.0314, 0.7457], ["O", 0.9419, 0.623, 0.8514], ["O", 0.7061, 0.6073, 0.8685], ["Ti", 0.2832, 0.9623, 0.7249], ["Ti", 0.7722, 0.4978, 0.7849], ["O", 0.8309, 0.2017, 0.8638], ["O", 0.2555, 0.069, 0.8566], ["O", 0.276, 0.6809, 0.9041], ["O", 0.5108, 0.8605, 0.8006], ["O", 0.1811, 0.8778, 0.9589], ["Nb", 0.3271, 0.3348, 0.9398], ["O", 0.9238, 0.9871, 0.745], ["O", 0.6738, 0.8938, 0.9601], ["O", 0.6592, 0.8114, 0.6329]]}, "definitions": "The barrier for holes is the channel's valence edge less the insulator's, and that for electrons is the insulator's conduction edge less the channel's. By our own rule, the glass's valence edge passes over one filled level for every 20 anions, which in oxides usually puts it 0.2 to 0.7 eV under the highest, and with nitrogen can put it further. Its conduction edge passes over up to as many empty levels that are spread over fewer than ten atoms.", "run_times": ["r²SCAN and HSE06 on the channel's crystal (4 atoms): 11 s on 16 vCPUs (Intel Xeon).", "melt, quench and vibrations of the glass with PET-MAD, 6 runs (104 atoms): 1,582 to 1,771 s each on 4 vCPUs (AMD EPYC).", "r²SCAN relaxation of the glass in the DFT code, 6 runs (104 atoms): 267 to 966 s each on 16 vCPUs (AMD EPYC, Intel Xeon).", "levels of the glass in the DFT code, once with HSE06 and twice with dielectric-dependent PBE0, 6 runs (104 atoms): 393 to 732 s each on 16 vCPUs (AMD EPYC, Intel Xeon).", "melt and quench of the insulator on the channel with PET-MAD, 10 runs (281 atoms): 869 to 2,009 s each on 16 vCPUs (AMD EPYC, Intel Xeon).", "r²SCAN relaxation of the stack in the DFT code, 10 runs (371 atoms): 467 to 696 s each on 16 vCPUs (AMD EPYC, Intel Xeon)."]}